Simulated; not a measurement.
{"formula": "PtCu3Zn4", "space_group": "Pmma", "property": "optical response and colour of a metal", "method": {"name": "r²SCAN", "program": "dft", "known_error": "In our tests on 21 metals, its reflectance near 633 nm missed the measured one by 4 percentage points in the median, but by 19 to 28 in copper, TiN and AuAl₂, and in an earlier test by 38 in VN."}, "notes": ["The spectrum is that of independent particles, without local fields or spin–orbit coupling. The free electrons' damping isn't calculated, but taken as 0.1 eV. The transitions between bands are smeared by 0.1 eV, and their lifetimes, which would smooth peaks and dips, are left out.", "A reflectance is a flat surface's at normal incidence, and the colour is that of its mirror reflection in daylight. They and ε are means over polarisations. The film is free-standing and has that mean ε, and the sunlight is AM1.5G. The sphere is far smaller than the wavelength, and a value for a range is a mean over photon energy.", "r²SCAN puts the filled d bands of Cu too high, so any transitions from them begin too low, in a true metal by some tenths of an eV.", "The lowest plasmon is taken as the first energy at which ε₁ rises through zero with an ε₂ under 2, or under 5 if that zero is sharp. The strongest peak of energy loss can lie far higher. Over 8 eV ε₁ often grazes zero, so the plasmon can be many eV wide, and another zero could have counted. Its energy hasn't been tested against measurement."], "structure": {"cell": {"a": 8.577, "b": 5.511, "c": 4.396}, "sites": [["Pt", "2a", 0, 0, 0], ["Cu", "2b", 0, 0.5, 0], ["Cu", "2e", 0.25, 0, 0.3898], ["Cu", "2f", 0.25, 0.5, 0.384], ["Zn", "4h", 0, 0.2568, 0.5], ["Zn", "4k", 0.25, 0.2568, 0.8902]], "relaxed_in": "r²SCAN", "starting_structure": "a calculated one from the Alexandria database"}, "values": {"unscreened_plasma_energy_of_free_electrons_eV": 7.06, "least_unscreened_plasma_energy_over_polarisations_eV": 6.6, "polarisation_of_plasmon_and_onset": "along c", "lowest_plasmon_eV": 13.26, "interband_onset_eV": null, "reflectance_percent": {"450 nm": 53, "550 nm": 72, "633 nm": 81, "650 nm": 82}, "permittivity_at_633_nm": {"ε1": -16, "ε2": 8.3}, "interband_ε2": {"0.5 eV": 119, "0.75 eV": 46, "1 eV": 25, "1.25 eV": 15, "1.5 eV": 11, "2 eV": 7.5, "3 eV": 6.0, "5 eV": 6.9}, "plasmonic_quality_−ε1/ε2_at_633_nm": 1.9, "colour_CIELAB": {"L*": 88, "a*": 0, "b*": 16, "C*": 16}, "sunlight_absorbed_by_an_opaque_piece_percent": 21, "daylight_through_a_10_nm_film_percent": 40, "width_of_hyperbolic_range_eV": 0.0, "absorption_of_a_small_sphere_in_water_um2_per_um3": {"400 to 700 nm": 28, "700 to 1350 nm": 1.8}, "mean_interband_ε2_from_800_to_2500_nm": 34}, "ground_state": {"method": "r²SCAN", "program": "dft", "energy_above_hull_meV_per_atom": 21, "magnetic_order": "none"}, "notes_on_the_results": {"notes": ["The free electrons' plasma energy is 7.06 eV (7.2 along a, 6.6 along b and 7.4 along c). The plasmon is given for light polarised along c, where the crystal conducts best. With the transitions between bands, the lowest plasmon lies at 13.26 eV, where that polarisation's ε₁ rises through zero and ε₂, with the free electrons' part, is 1.5.", "Up to 8 eV, the mean ε₂ of the transitions between bands has a local peak of 9.1 at 3.7 eV. For light polarised along c, the ε₂ of the transitions between bands is already over 1 at 0.3 eV, the lowest energy that is looked at, so no onset is given. A clear window, in which it stays under 1 just above the plasmon, is looked for only where the plasmon lies under 5 eV.", "At 633 nm, depending on the polarisation, it reflects 84% along a, 83% along b and 78% along c, a contrast of 6 points.", "Between 0.5 and 5 eV, a small sphere of it in water absorbs with its most prominent peak at 2.92 eV, where its cross-section for each volume is 45 μm² per μm³ and ε is −4.8 + 5.8i for the polarisation that absorbs most. By 5 eV that cross-section has risen further, to 77. The sphere's plasmon needs ε₁ near −3.5 and a small ε₂.", "From 2.90 eV to 3.85 eV, ε₁ is negative for one polarisation and positive for another. But to count as hyperbolic it has to be larger in size than ε₂ in both, and no such range is 0.05 eV wide. Within that stretch it comes nearest at 3.16 eV, where ε is −1.9 + 7.6i along a, 3.0 + 7.2i along b and −2.7 + 6.2i along c."]}, "run_times": {"this_property": ["r²SCAN single point with independent-particle optics (16 atoms, 288 k-points, 144-point k-mesh for the optics, 204 bands, k·p interpolation between the k-points): 4.8 min on 4 vCPUs (AMD EPYC)."]}}